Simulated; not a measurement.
{"formula": "La3Ag9Zn2", "space_group": "Immm", "property": "plasma frequency and Fermi velocity", "method": {"name": "r²SCAN", "program": "The DFT code and BoltzTraP2 26.3.1", "known_error": "In our tests on 28 metals, its plasma frequencies missed the measured ones by 13% in the median and were mostly too high, most of all in the magnets Fe and FeSn, at 1.7 and 2.6 times the measured."}, "notes": ["BoltzTraP2 interpolated the bands from 2349 irreducible k-points. The sums over the Fermi surface are at 300 K, without spin–orbit coupling. The plasma frequency is Drude's, unscreened. All electrons are taken to have one mean free path λ, which isn't calculated. Correlations that make electrons heavier are left out."], "structure": {"cell": {"a": 4.649, "b": 9.846, "c": 13.246}, "sites": [["La", "2a", 0, 0, 0], ["La", "4i", 0, 0, 0.3062], ["Ag", "2d", 0.5, 0, 0.5], ["Ag", "8l", 0, 0.2791, 0.1223], ["Ag", "8l", 0, 0.3593, 0.3318], ["Zn", "4h", 0, 0.2077, 0.5]], "relaxed_in": "r²SCAN", "starting_structure": "a calculated one from the Alexandria database"}, "values": {"plasma_frequency_eV": 3.45, "rms_fermi_velocity_1e5_m_per_s": 4.27, "resistivity_times_mean_free_path_1e-16_ohm_m2": 19.0, "lowest_plasma_frequency_eV": 2.9, "highest_plasma_frequency_eV": 4.18, "resistivity_times_mean_free_path_along_best_axis_1e-16_ohm_m2": 13.5, "resistivity_times_mean_free_path_along_worst_axis_1e-16_ohm_m2": 25.9}, "ground_state": {"method": "r²SCAN", "program": "dft", "energy_above_hull_meV_per_atom": 49, "magnetic_order": "none"}, "notes_on_the_results": {"notes": ["The plasma frequency is 4.18 eV along a, 3.12 along b and 2.90 along c, with a root mean square of 3.45. On their own k-mesh, these sums have 0.54 states per eV and atom at the Fermi level.", "The resistivity times λ is 13.5 × 10⁻¹⁶ Ω m² along a, 22.2 along b and 25.9 along c, with a harmonic mean of 19.0."]}, "run_times": {"this_property": ["r²SCAN single point with band energies, 13 runs (14 atoms, 144 k-points): from 26 s (bands at 335 k-points) to 1.7 min (bands at 320 k-points) on 16 vCPUs, summing to 13 min.", "BoltzTraP2, band interpolation and Boltzmann transport, 5 runs (14 atoms): from 3 s (9 bands, 54 irreducible k-points) to 39 s (10 bands, 2,349 irreducible k-points) on 4 vCPUs (AMD EPYC), summing to 56 s.", "Together these used 3.5 vCPU-hours."]}}